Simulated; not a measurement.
{"formula": "C26H20N2", "space_group": "C2", "property": "relaxed structure and formation energy", "method": {"name": "r²SCAN+rVV10", "program": "dft", "known_error": "On molecular and organic crystals with hydrogen in our tests, none with a Hubbard U, it put 14 formation energies 0.1 eV per atom below their measured enthalpies, and made volumes 5% too small, on average. Its competing phases and elements may have used any of our builds. Put on one zero, their energies agreed within 0.13 meV per atom in nine of ten, but about one magnetic run in fifty ended in another state."}, "notes": ["DFT took every step of the relaxation. No distortion of lower symmetry was looked for, except any that an order of spins or orbitals brings, so the crystal may be unstable against one.", "The hull is built from a list of measured and predicted phases of these elements, in the same method. Most of those were relaxed by a learned potential and then loosely by DFT, which in a few left the potential's cell as it was.", "The formation energy leaves out zero-point energy, which matters with so much hydrogen.", "The cohesive energy is relative to free atoms, and not to free molecules.", "An organic compound can lie far above the hull and still keep, since its bonds change only over high barriers.", "The groups are judged by their atoms' distances, and leave out bonds to metals.", "A label such as C1 counts that element's sites, in the structure's order.", "The formation energy is relative to graphite, H₂ molecules and N₂ molecules.", "Our list of phases has no other structure of this formula, so none was compared."], "caution": "Some of these results are doubtful; see the notes after them.", "structure": {"cell": {"a": 19.692, "b": 8.742, "c": 5.22, "beta": 101.27}, "sites": [["C", "2a", 0, 0, 0], ["C", "2a", 0, 0.1608, 0], ["C", "4c", 0.0278, 0.411, 0.1238], ["C", "4c", 0.0414, 0.2494, 0.1968], ["C", "4c", 0.0425, 0.9269, 0.2148], ["C", "4c", 0.0804, 0.0137, 0.4138], ["C", "4c", 0.0809, 0.175, 0.408], ["C", "4c", 0.106, 0.6404, 0.6497], ["C", "4c", 0.1089, 0.5447, 0.4365], ["C", "4c", 0.1645, 0.666, 0.8402], ["C", "4c", 0.1723, 0.476, 0.4218], ["C", "4c", 0.2087, 0.1312, 0.9706], ["C", "4c", 0.2282, 0.5997, 0.8247], ["C", "4c", 0.2306, 0.5031, 0.6136], ["H", "4c", 0.0443, 0.8028, 0.2206], ["H", "4c", 0.057, 0.6921, 0.6663], ["H", "4c", 0.1112, 0.9558, 0.5803], ["H", "4c", 0.1124, 0.2375, 0.5667], ["H", "4c", 0.1608, 0.7395, 1.0049], ["H", "4c", 0.1622, 0.0829, 0.0232], ["H", "4c", 0.1758, 0.4042, 0.2556], ["H", "4c", 0.2009, 0.2543, 0.9394], ["H", "4c", 0.2145, 0.0838, 0.7824], ["H", "4c", 0.2208, 0.9487, 0.4016], ["N", "4c", 0.0518, 0.5362, 0.2315]], "relaxed_in": "r²SCAN+rVV10", "before_relaxation": {"source": "a measured one from the Crystallography Open Database", "space_group": "C2", "cell": {"a": 20.046, "b": 8.775, "c": 5.571, "beta": 103.4}, "sites": [["C", "2a", 0, 0, 0], ["C", "2a", 0, 0.1596, 0], ["C", "4c", 0.0281, 0.4087, 0.1198], ["C", "4c", 0.0405, 0.2476, 0.192], ["C", "4c", 0.0412, 0.9271, 0.209], ["C", "4c", 0.0779, 0.0124, 0.4006], ["C", "4c", 0.079, 0.1732, 0.3956], ["C", "4c", 0.1061, 0.6197, 0.63], ["C", "4c", 0.1107, 0.5373, 0.4217], ["C", "4c", 0.1635, 0.6384, 0.8214], ["C", "4c", 0.1738, 0.4754, 0.4088], ["C", "4c", 0.2104, 0.1018, 0.9829], ["C", "4c", 0.2268, 0.5792, 0.8104], ["C", "4c", 0.2305, 0.4965, 0.6009], ["H", "4c", 0.0433, 0.819, 0.2166], ["H", "4c", 0.0636, 0.6633, 0.6413], ["H", "4c", 0.1037, 0.9613, 0.5423], ["H", "4c", 0.1058, 0.2291, 0.5298], ["H", "4c", 0.1594, 0.6935, 0.964], ["H", "4c", 0.1703, 0.0587, 0.0309], ["H", "4c", 0.1778, 0.4186, 0.2676], ["H", "4c", 0.2032, 0.2109, 0.9497], ["H", "4c", 0.217, 0.0503, 0.8339], ["H", "4c", 0.2269, 0.9534, 0.4104], ["N", "4c", 0.0536, 0.5329, 0.216]]}}, "values": {"formation_energy_eV_per_atom": 0.026, "energy_above_hull_meV_per_atom": 180, "cohesive_energy_eV_per_atom": 5.32, "band_gap_eV": 1.83, "gap_is_direct": true, "least_direct_gap_eV": 1.83, "density_g_per_cm3": 1.36, "volume_Å3_per_atom": 9.18, "magnetic_order": "none", "covalent_groups_of_non_metals_per_formula_unit": {"C26H20N2": 1}, "dimensions_of_bonding": 0, "is_polar": true, "nearest_neighbours_Å": {"C–H": 1.08, "C–N": 1.28, "C–C": 1.38}, "neighbours": {"C1, C2, C4 and C13": "3 C at 1.38 to 1.50 Å", "C3 and C9": "1 N at 1.28 to 1.40 Å and 2 C at 1.40 to 1.52 Å", "C5, C6, C7, C8, C10, C11 and C14": "1 H at 1.08 to 1.09 Å and 2 C at 1.38 to 1.41 Å (C–C–C 119 to 123°)", "C12": "3 H at 1.09 Å and 1 C at 1.50 Å", "H1, H2, H3, H4, H5, H6, H7, H8, H9 and H10": "1 C at 1.08 to 1.09 Å", "N": "2 C at 1.28 and 1.40 Å (124° apart)"}, "lowest_mixture_of_other_formulas": [{"formula": "C", "share_of_atoms": 0.469}, {"formula": "CH4", "space_group": "I-43m", "share_of_atoms": 0.365, "formation_energy_eV_per_atom": -0.258, "structure_is_from": "the Materials Project"}, {"formula": "NH3", "space_group": "P2_13", "share_of_atoms": 0.167, "formation_energy_eV_per_atom": -0.365, "structure_is_from": "the Materials Project"}], "energy_above_that_mixture_meV_per_atom": 180}, "measured": ["Measured at 150 K: a = 20.046 Å, b = 8.775 Å, c = 5.571 Å and β = 103.40° (Mondal et al., Inorganic chemistry, 2014; COD 4340333). The relaxed volume is 7.5% smaller. In the measured cell, the relaxed fractional coordinates put every atom but H within 0.20 Å of its measured place, and every H within 0.40 Å. A measured place of H is often rough, above all where it was found with X-rays, which hardly see H and put it too near the atom that it is bonded to.", "Measured: volume 9.93 Å³/atom (150 K, diffraction)."], "notes_on_the_results": {"notes": ["Its volume ends 8% smaller and its cell's c ends 6% shorter than in the measured structure from which it began. The calculation leaves out thermal and zero-point expansion.", "The strongest bonds, judged by their lengths, form separate C₂₆H₂₀N₂ groups, and the shortest contact between those is H–H at 2.24 Å. Between atoms other than H it is C–N at 3.41 Å.", "Started from a learned potential's guess instead, DFT ends with 8 of the 48 atoms over 0.15 Å from the places that are given, by up to 0.85 Å for H. That is 7 meV lower for all 48 atoms together.", "No moments survive from a start with parallel spins.", "The band gap is direct, at the zone-boundary point k = (0.5, 0.5, −0.5). Here k is in the reciprocal axes of the conventional cell.", "In our tests on crystals of molecules, so narrow a gap in r²SCAN+rVV10 was typically 25 to 40% narrower than HSE06's, which may itself be too narrow."]}, "run_times": {"relaxation_and_ground_state": ["The learned potential PET-MAD, first guess at the structure, which DFT may not use (48 atoms): 40 s on 4 vCPUs (AMD EPYC).", "r²SCAN+rVV10 single point, 2 runs (48 atoms, 24 k-points, spin-polarised): 14 s each on 16 vCPUs (AMD EPYC).", "r²SCAN+rVV10 relaxation, 7 runs (48 atoms): from 9 s (24 k-points, 2 steps) to 27 s (24 k-points, 13 steps) on 16 vCPUs (AMD EPYC), summing to 2.1 min.", "r²SCAN+rVV10 single point with band energies, 2 runs (48 atoms, 24 k-points): 12 s (bands at 21 k-points) and 28 s (bands at 60 k-points) on 16 vCPUs (AMD EPYC).", "Together these used 54 vCPU-minutes."]}}